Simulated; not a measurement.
{"formula": "Sr3FeTc2O9", "space_group": "P-3m1", "property": "band gap", "method": {"name": "HSE06, without phonons or spin–orbit coupling", "program": "dft", "known_error": "In our tests HSE06 left no gap in two magnets that are measured to have one of about 1 eV or more."}, "notes": ["The calculation keeps the crystal's symmetry, so it could miss a gap that needs orbitals or charges to order, or atoms to pair.", "Spin–orbit coupling, which is left out, can open a gap in a partly filled 4d or 5d shell.", "An atomic sphere holds only a third to three quarters of a 4d or 5d ion's spin.", "The remaining notes are on the crystal's structure and ground state.", "r²SCAN+U can choose the wrong magnetic order, or give one to a crystal that really has none."], "caution": "The crystal's structure or ground state is in some doubt; see the notes after the results.", "structure": {"cell": {"a": 5.572, "c": 6.827}, "sites": [["Sr", "1a", 0, 0, 0], ["Sr", "2d", "1/3", "2/3", 0.3398], ["Fe", "1b", 0, 0, 0.5], ["Tc", "2d", "1/3", "2/3", 0.8315], ["O", "3e", 0.5, 0, 0], ["O", "6i", 0.1685, 0.8315, 0.6691]], "relaxed_in": "r²SCAN+U (U = 2.5 eV on Fe)", "starting_structure": "a calculated one from the Alexandria database"}, "values": {"band_gap_eV": 0.0, "sizes_of_the_largest_moments_within_atomic_spheres_μB": {"Fe": 3.99, "Tc": 1.28}}, "ground_state": {"method": "r²SCAN+U", "program": "dft", "energy_above_hull_meV_per_atom": 0, "band_gap_eV": 0.0, "magnetic_order": "antiferromagnetic"}, "notes_on_the_results": {"notes": ["The remaining notes are on the crystal's structure and ground state.", "The ground state's Fermi level lies about 0.2 eV below a gap of about 1.2 eV, with 2 holes between them for every 30 atoms.", "The crystal comes out as a metal with its U, which suits insulators: a U favours moments, and an order of charges or orbitals that would open a gap can be missed."]}, "run_times": {"this_property": ["HSE06 single point with band energies, 2 runs (30 atoms, 50 k-points, bands at 5 k-points, spin-polarised): 2.0 to 2.3 min each on 32 vCPUs (Intel Xeon).", "PBEsol+U single point, 6 runs (30 atoms, 9 k-points, spin-polarised): 12 to 31 s each on 4 vCPUs (Intel Xeon), summing to 2.4 min.", "PBEsol+U search for the lowest filling of the orbitals (30 atoms, 9 k-points, spin-polarised, light settings): 3.3 min on 4 vCPUs (Intel Xeon).", "Together these used 2.7 vCPU-hours."]}}